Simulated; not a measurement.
{"material": "GaN with Zn on 16.7% of the cation sites and Ti on 16.7% of the cation sites, as a (0001) film at +2% biaxial strain", "series": ["GaN with 8 X on cation sites and 8 Ti on cation sites, in a cell of 48 formula units, as a film at +2% strain: the element X changes", "GaN with n Zn on cation sites and n Ti on cation sites, in a cell of 48 formula units, as a film at +2% strain: the number n changes", "GaN with 8 Zn on cation sites and 8 Ti on cation sites, in a cell of 48 formula units, as a film: the strain changes", "GaN with 8 Zn on cation sites and 8 X on cation sites, in a cell of 48 formula units, as a film at +2% strain: the element X changes"], "method": "Plane-wave PAW DFT in our DFT code, with static nuclei, in a neutral periodic cell of 48 formula units, Ga32Zn8Ti8N48. Structures were searched with the learned potential PET-MAD, which also proposed the steps, and relaxed on r²SCAN+rVV10's forces at the k-point (¼, ¼, ¼). Values in r²SCAN, PBEsol and LDA are each relaxed again in that functional, on its own lattice, and HSE06's are single points on the r²SCAN+rVV10 structures. Energies, gaps and charges are taken on four k-points that include Γ, after a search for lower electronic states, which also tries spin in the main method, and in the others if the gap is narrow. A gap is between the last filled and the first empty level there, a defect's included. The smooth cutoff is centred at 570 eV, or 510 eV in HSE06. The film is a bulk cell with no surfaces, whose plane is held at this strain from the same composition's stress-free wurtzite phase (positive is tensile). Its height is free. The cations are in one fixed quasi-random arrangement. Coordinations are Hoppe's effective ones, with their weighted bond lengths. The layered structure is the wurtzite's own cell, relaxed with each column's mean buckling held at zero, so it needn't be a minimum. Two cells' levels are lined up by the mean electrostatic potential at their N atoms. There is no vibrational, surface or interface energy.", "known_errors": ["The checks against measurements give mean differences, for r²SCAN+rVV10 unless another method is named. Our marks were set beforehand. A value's is in brackets, and changes between compositions or stresses have to be within 50% of their size, with 80% going the right way.", "The lattice constant a, against AlScN and GaScN films: 0.8% off on 13 values (mark 1%); the changes are 31% off; 9 of 9 go the right way. This met our marks.", "The ratio c/a, against AlScN, AlBN, GaScN and ZnMgO films: 0.9% off on 20 values (mark 1.5%); the changes are 33% off; 12 of 12 go the right way. This met our marks.", "The HSE06 gap, against AlScN, AlBN, AlYN and ZnMgO films: 12% off on 13 values (mark 10%); the changes are 39% off; 7 of 8 go the right way. This missed our marks.", "The dopant's share past which rock salt is lower than wurtzite, against where it first appears in films: 33% off on 4 values (mark 25%). This missed our marks. It's 49% against 35 to 40% in AlScN, 37% against 58% in ZnMgO, and 19% against 30% in AlCrN.", "Other dopants weren't checked, nor the effects of vacancies or strain.", "VASP's r²SCAN+rVV10 differs by 1% on 7 energies (of 339 meV per formula unit on average).", "In undoped crystals, on 33 energies (of 350 meV per formula unit on average), the differences from the RPA are 3% for r²SCAN+rVV10, 5% for r²SCAN, 9% for PBEsol, 6% for LDA and 4% for HSE06.", "A doped cell's stress-free phases are searched twice, the second time harder. So a lower form may remain.", "Another quasi-random arrangement of the dopants changed 36 energies between phases by 5% on average, and 27 meV per formula unit at most."], "energy_over_the_wurtzite_phase_meV_per_formula_unit": {"layered hexagonal (held flat)": {"r²SCAN+rVV10": 311.2, "r²SCAN": 316.1, "PBEsol": 292.4, "LDA": 302.4, "HSE06": 325.2, "methods_agree_on_the_sign": "yes"}}, "lowest_of_these": {"r²SCAN+rVV10": "wurtzite", "r²SCAN": "wurtzite", "PBEsol": "wurtzite", "LDA": "wurtzite", "HSE06": "wurtzite"}, "changes": {"from": "GaN with Zn on 16.7% of the cation sites and Ti on 16.7% of the cation sites, as a (0001) film at 0% biaxial strain", "the layered hexagonal (held flat) phase's energy over the wurtzite phase's, in meV per formula unit": {"r²SCAN+rVV10": -97.8, "r²SCAN": -91.6, "PBEsol": -92.7, "LDA": -99.8, "HSE06": -93.3, "methods_agree_on_the_sign": "yes"}, "the wurtzite phase's gap, in eV": {"r²SCAN+rVV10": 0.1, "r²SCAN": 0.1, "PBEsol": 0.1, "LDA": 0.1, "HSE06": 0.11, "methods_agree_on_the_sign": "yes"}, "the wurtzite phase's last filled and first empty levels, in eV": {"HSE06": [-0.08, 0.03]}}, "phases": {"wurtzite": {"search": "PET-MAD relaxed 17 starts, of which 17 kept this phase, and r²SCAN+rVV10 refined 1.", "r²SCAN+rVV10": {"a_A": 3.274, "c_A": 5.107, "c_over_a": 1.56, "mean_u": 0.3851, "least_and_most_buckling_of_a_column_A": [0.51, 0.64], "volume_per_cation_site_A3": 23.7, "by_element": {"Ga": {"coordination": 3.9, "bond_A": 1.961, "bader_charge_e": 1.66}, "Zn": {"coordination": 3.9, "bond_A": 2.044, "bader_charge_e": 1.12}, "Ti": {"coordination": 3.9, "bond_A": 1.938, "bader_charge_e": 2.04}, "N": {"coordination": 3.9, "bond_A": 1.969, "bader_charge_e": -1.63}}, "mean_stress_in_the_plane_GPa": 6.9}, "r²SCAN": {"a_A": 3.281, "c_A": 5.121}, "PBEsol": {"a_A": 3.275, "c_A": 5.111}, "LDA": {"a_A": 3.244, "c_A": 5.064}, "gap_eV": {"r²SCAN+rVV10": 1.67, "r²SCAN": 1.69, "PBEsol": 1.43, "LDA": 1.38, "HSE06": 2.58}}, "layered hexagonal (held flat)": {"r²SCAN+rVV10": {"a_A": 3.274, "c_A": 4.753, "c_over_a": 1.452, "mean_u": 0.5, "least_and_most_buckling_of_a_column_A": [0.0, 0.0], "volume_per_cation_site_A3": 22.05, "by_element": {"Ga": {"coordination": 3.3, "bond_A": 1.902, "bader_charge_e": 1.7}, "Zn": {"coordination": 3.3, "bond_A": 1.963, "bader_charge_e": 1.14}, "Ti": {"coordination": 3.8, "bond_A": 1.929, "bader_charge_e": 2.05}, "N": {"coordination": 3.4, "bond_A": 1.916, "bader_charge_e": -1.66}}, "mean_stress_in_the_plane_GPa": -9.3}, "r²SCAN": {"a_A": 3.281, "c_A": 4.784}, "PBEsol": {"a_A": 3.275, "c_A": 4.764}, "LDA": {"a_A": 3.244, "c_A": 4.715}, "gap_eV": {"r²SCAN+rVV10": 1.2, "r²SCAN": 1.24, "PBEsol": 0.96, "LDA": 0.9, "HSE06": 2.16}, "last_filled_and_first_empty_levels'_shifts_from_the_wurtzite_phase_eV": {"HSE06": [0.27, -0.15]}}}, "r²SCAN+rVV10_structure_of_the_wurtzite_phase": {"cell_A": [[9.821, 0.0, 0.0], [0.0, 11.34, 0.0], [0.0, 0.0, 10.215]], "fractional_positions": {"Ga": "0.9961 0.9999 0.9993; 0.1675 0.2461 0.0023; 0.0041 0.1646 0.2517; 0.9974 0.0012 0.5038; 0.1686 0.2469 0.5049; 0.0010 0.1677 0.7506; 0.1661 0.4132 0.7472; 0.9961 0.6694 0.2520; 0.1668 0.9237 0.2514; 0.0008 0.4986 0.5048; 0.9950 0.6675 0.7463; 0.1678 0.9220 0.7495; 0.3305 0.1646 0.2516; 0.4999 0.4110 0.2521; 0.4995 0.2451 0.5068; 0.3338 0.5003 0.9998; 0.5030 0.7526 0.9926; 0.5007 0.9248 0.2529; 0.5062 0.7565 0.5030; 0.4985 0.9163 0.7524; 0.8336 0.2453 0.9981; 0.6650 0.1630 0.2514; 0.6661 0.9996 0.5023; 0.8334 0.2451 0.5024; 0.6651 0.1653 0.7491; 0.8307 0.4150 0.7479; 0.6628 0.4999 0.9954; 0.8312 0.9221 0.2522; 0.6675 0.4989 0.5037; 0.8326 0.7542 0.5024; 0.6668 0.6665 0.7511; 0.8329 0.9196 0.7541", "Zn": "0.1688 0.4111 0.2524; 0.3386 0.9988 0.9988; 0.3378 0.0033 0.5048; 0.3350 0.1628 0.7495; 0.5017 0.4135 0.7470; 0.3359 0.6688 0.7467; 0.6665 0.9970 0.9984; 0.8269 0.7563 0.9978", "Ti": "0.0004 0.4999 0.9957; 0.1647 0.7524 0.9955; 0.1653 0.7531 0.4999; 0.4982 0.2495 0.9941; 0.3356 0.6671 0.2410; 0.3322 0.4980 0.5003; 0.8355 0.4140 0.2469; 0.6697 0.6676 0.2461", "N": "0.9990 0.0000 0.1921; 0.1652 0.2449 0.1911; 0.0001 0.1663 0.4419; 0.1667 0.4192 0.4496; 0.9998 0.0026 0.6925; 0.1601 0.2520 0.6929; 0.0004 0.1677 0.9427; 0.1660 0.4180 0.9440; 0.9924 0.5046 0.1863; 0.1644 0.7494 0.1911; 0.9996 0.6654 0.4434; 0.1549 0.9098 0.4413; 0.9977 0.5002 0.6954; 0.1565 0.7533 0.6846; 0.0063 0.6606 0.9405; 0.1587 0.9107 0.9425; 0.3326 0.9988 0.1991; 0.5009 0.2492 0.1894; 0.3332 0.1744 0.4399; 0.5022 0.4169 0.4427; 0.3328 0.9919 0.6973; 0.5065 0.2465 0.6916; 0.3353 0.1742 0.9509; 0.4970 0.4178 0.9512; 0.3417 0.5048 0.1956; 0.5026 0.7492 0.1945; 0.3346 0.6680 0.4339; 0.5075 0.9140 0.4401; 0.3253 0.4981 0.6818; 0.5073 0.7496 0.6889; 0.3293 0.6680 0.9543; 0.5012 0.9097 0.9398; 0.6672 0.0013 0.1973; 0.8340 0.2509 0.1930; 0.6678 0.1671 0.4413; 0.8358 0.4157 0.4357; 0.6680 0.9999 0.6920; 0.8339 0.2505 0.6924; 0.6667 0.1750 0.9412; 0.8340 0.4172 0.9453; 0.6697 0.4977 0.1946; 0.8308 0.7511 0.2019; 0.6697 0.6649 0.4347; 0.8340 0.9175 0.4436; 0.6745 0.5036 0.6902; 0.8325 0.7513 0.6921; 0.6618 0.6612 0.9433; 0.8394 0.9200 0.9398"}}, "run_times": ["one phase's search with PET-MAD, and its r²SCAN+rVV10 relaxations in our DFT code, 2 runs (96 atoms): 137 to 184 s each on 8 vCPUs (AMD EPYC).", "one phase's r²SCAN+rVV10 relaxations in our DFT code as a clamped film, with starts and steps from PET-MAD (96 atoms): 258 s on 8 vCPUs (Intel Xeon).", "one route's r²SCAN+rVV10 relaxations and elastic bands in our DFT code, with starts and steps from PET-MAD (96 atoms): 864 s on 8 vCPUs (AMD EPYC 9755).", "r²SCAN+rVV10 single points in our DFT code, with a search for lower electronic states and Bader charges (96 atoms): 604 s on 8 vCPUs (AMD EPYC 9755).", "the phases, bands and saddle relaxed again in r²SCAN, in our DFT code, with steps from PET-MAD (96 atoms): 615 s on 8 vCPUs (AMD EPYC 9755).", "r²SCAN single points in our DFT code, with a search for lower electronic states (96 atoms): 394 s on 8 vCPUs (AMD EPYC 9755).", "the phases, bands and saddle relaxed again in PBEsol, in our DFT code, with steps from PET-MAD (96 atoms): 449 s on 8 vCPUs (AMD EPYC 9755).", "PBEsol single points in our DFT code, with a search for lower electronic states (96 atoms): 72 s on 8 vCPUs (AMD EPYC 9755).", "the phases, bands and saddle relaxed again in LDA, in our DFT code, with steps from PET-MAD (96 atoms): 391 s on 8 vCPUs (AMD EPYC 9755).", "LDA single points in our DFT code, with a search for lower electronic states (96 atoms): 69 s on 8 vCPUs (AMD EPYC 9755).", "HSE06 single points in our DFT code, with a search for lower electronic states (96 atoms): 74 s on one H100."]}